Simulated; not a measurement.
{"formula": "La2BiTe", "space_group": "R-3m", "property": "Bader charges", "method": {"name": "r²SCAN+rVV10, with Bader's analysis of the density", "program": "our DFT code", "known_error": "In our tests on over 100 crystals, our DFT code's and VASP's mean charges of an element differed by 0.01 e in the median, and by about 0.3 e at most, in perchlorates, where our DFT code's match a calculation with all the electrons."}, "notes": ["A Bader charge is not an oxidation state: in a salt it's usually smaller, and in an alloy it also counts how the atoms share the space.", "Our own script averages the atoms' charges, and gives any maximum of the density on a bond between two like atoms of a non-metal or metalloid to those atoms.", "Electrons between the atoms, as in an electride, count as an atom's unless the density has a maximum there.", "The values leave out spin–orbit coupling."], "structure": {"cell": {"a": 4.641, "c": 22.562}, "sites": [["La", "6c", 0, 0, 0.2506], ["Bi", "3a", 0, 0, 0], ["Te", "3b", 0, 0, 0.5]], "relaxed_in": "r²SCAN+rVV10", "starting_structure": "a calculated one from the Alexandria database"}, "values": {"mean_charges_e": {"La": 1.53, "Bi": -1.63, "Te": -1.43}, "mean_basin_volumes_Å3": {"La": 25.0, "Bi": 46.1, "Te": 44.0}}, "ground_state": {"method": "r²SCAN+rVV10", "program": "our DFT code", "energy_above_hull_meV_per_atom": 0, "magnetic_order": "none"}, "run_times": {"this_property": ["Our DFT code, r²SCAN+rVV10 single point with Bader charges (4 atoms, 1,568 k-points): 27 s on 4 vCPUs (AMD EPYC)."]}}